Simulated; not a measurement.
{"formula": "CoAuS2", "space_group": "R-3m", "property": "elastic stiffness", "method": {"name": "r²SCAN, from the stresses under strains of about 1% with the atoms relaxed, at 0 K", "program": "dft", "known_error": "In our tests of r²SCAN on semiconductors and insulators without moments, the bulk modulus was typically 6% from the measured one (167 crystals), and the shear modulus 4%, mostly too high (57)."}, "notes": ["The constants are the independent ones, in Voigt's notation, with x along a and y in the plane of a and b.", "The first three moduli are a polycrystal's, as Hill's means of Reuss's and Voigt's bounds, and they give the sound speeds and the Debye temperature. The hydrostatic bulk modulus is a single crystal's, in the limit of zero pressure. The minimum conductivity is Cahill's estimate of what vibrations alone would carry in the same solid fully disordered, at high temperature, and isn't the crystal's.", "An elastically stable crystal can still have unstable vibrations.", "The values leave out spin–orbit coupling.", "The remaining notes are on the crystal's structure and ground state.", "With spin–orbit coupling a gap in r²SCAN is usually too narrow, so it needn't be nearer the real one than the gap without."], "caution": "Some of these results are doubtful; see the notes after them.", "structure": {"cell": {"a": 3.358, "c": 20.705}, "sites": [["Co", "3a", 0, 0, 0], ["Au", "3b", 0, 0, 0.5], ["S", "6c", 0, 0, 0.3883]], "relaxed_in": "r²SCAN", "starting_structure": "a calculated one from the Open Quantum Materials Database"}, "values": {"bulk_modulus_GPa": 117, "shear_modulus_GPa": 48.9, "young_modulus_GPa": 129, "poisson_ratio": 0.32, "elastically_stable": true, "elastic_constants_GPa": {"C11": 173, "C12": 56.2, "C13": 72.2, "C33": 366, "C44": 26.2, "C14": -1.1}, "density_g_per_cm3": 7.89, "hydrostatic_bulk_modulus_GPa": 109, "bulk_modulus_bounds_GPa": [109, 124], "shear_modulus_bounds_GPa": [41.4, 56.3], "universal_anisotropy_index": 1.9, "bulk_over_shear_modulus": 2.39, "young_moduli_along_x_y_z_GPa": [148, 148, 320], "linear_compressibilities_along_x_y_z_per_TPa": [3.99, 3.99, 1.16], "longitudinal_sound_speed_km_per_s": 4.8, "transverse_sound_speed_km_per_s": 2.49, "mean_sound_speed_km_per_s": 2.79, "debye_temperature_K": 324, "minimum_lattice_thermal_conductivity_W_per_m_K": 0.83}, "ground_state": {"method": "r²SCAN", "program": "dft", "energy_above_hull_meV_per_atom": 0, "magnetic_order": "none"}, "notes_on_the_results": {"notes": ["The crystal is so anisotropic that its polycrystal's shear modulus, and what follows from that, is only a rough guide.", "The remaining notes are on the crystal's structure and ground state.", "At its size, the gap in r²SCAN is typically 20 to 40% too narrow, by our tests, and can be under half the real one."]}, "run_times": {"this_property": ["r²SCAN relaxation in a fixed cell for the elastic constants, 4 runs (4 atoms, 800 k-points, 3 steps): 10 to 17 s each on 16 vCPUs (AMD EPYC), summing to 49 s.", "r²SCAN relaxation in a fixed cell for the elastic constants (4 atoms, 800 k-points, 1 step): 8 s on 4 vCPUs (AMD EPYC).", "Together these used 14 vCPU-minutes."]}}